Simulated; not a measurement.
{"formula": "CoPd2Sn6", "space_group": "P2_1/c", "property": "Bader charges", "method": {"name": "r²SCAN, with Bader's analysis of the density", "program": "our DFT code", "known_error": "In our tests on over 100 crystals, our DFT code's and VASP's mean charges of an element differed by 0.01 e in the median, and by about 0.3 e at most, in perchlorates, where our DFT code's match a calculation with all the electrons."}, "notes": ["Sites are numbered by element in the order of the structure's list, and are given only where an element's atoms differ by 0.05 e or more.", "A Bader charge is not an oxidation state: in a salt it's usually smaller, and in an alloy it also counts how the atoms share the space.", "Our own script averages the atoms' charges, and gives any maximum of the density on a bond between two like atoms of a non-metal or metalloid to those atoms.", "Electrons between the atoms, as in an electride, count as an atom's unless the density has a maximum there.", "The values leave out spin–orbit coupling.", "The remaining notes are on the crystal's structure and ground state.", "r²SCAN puts the magnetic metals Cr, Fe and Co too low in energy beside many of their compounds, so one that has been made can seem unstable, most of all where that element is among its competing phases. r²SCAN puts grey tin, the reference for Sn, about 0.1 eV per atom too far below white tin, the metal (against the real difference in Mehl et al., arXiv:2010.07168). So a metal's formation energy can be about 0.1 eV too high for each Sn atom, as our fit to measured intermetallics also finds, with a wide scatter. That changes its energy above the hull only where elemental Sn is a competing phase.", "r²SCAN can give a metal moments that are too large, or that the real one lacks, and can choose the wrong order."], "caution": "The crystal's structure or ground state is in some doubt; see the notes after the results.", "structure": {"cell": {"a": 6.846, "b": 6.599, "c": 10.762, "beta": 128.13}, "sites": [["Co", "2a", 0, 0, 0], ["Pd", "4e", 0.2259, 0.1716, 0.7382], ["Sn", "4e", 0.0859, 0.1658, 0.4233], ["Sn", "4e", 0.2861, 0.6527, 0.4458], ["Sn", "4e", 0.4021, 0.5479, 0.7781]], "relaxed_in": "r²SCAN", "starting_structure": "a calculated one from the Alexandria database"}, "values": {"mean_charges_e": {"Co": -0.39, "Pd": -0.69, "Sn": 0.3}, "charges_of_unlike_sites_e": {"Sn1": 0.34, "Sn2": 0.26, "Sn3": 0.3}, "mean_basin_volumes_Å3": {"Co": 14.2, "Pd": 20.4, "Sn": 22.7}}, "ground_state": {"method": "r²SCAN", "program": "our DFT code", "energy_above_hull_meV_per_atom": 114, "magnetic_order": "antiferromagnetic", "kind_of_order_is_decided_in_this_method": false}, "notes_on_the_results": {"notes": ["The remaining notes are on the crystal's structure and ground state.", "The magnetic order is undecided, since the lowest states are too close to rank with confidence."]}, "run_times": {"this_property": ["Our DFT code, r²SCAN single point with Bader charges, 2 runs (36 atoms, 120 k-points, spin-polarised): 7.5 to 21 min each on 16 vCPUs (Intel Xeon)."]}}